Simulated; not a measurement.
{"formula": "InAlN2", "space_group": "Pna2_1", "property": "point defect", "of": {"defect": "Al on In's site"}, "method": {"name": "HSE06 supercell at one k-point, with the atoms held where r²SCAN left them after a search in PBEsol, and corrected for its size", "program": "VASP 6.6.1, with our DFT code for the band gap and the permittivities, and pydefect 0.10.1 for the correction", "known_error": "This sort of defect wasn't checked systematically, but donors' levels deeper than 0.1 eV were 0.3 eV from measured ones on average, and anion vacancies' 0.5 eV."}, "notes": ["Charges from +2 to −2 were calculated, in a supercell of 64 atoms whose images lie 10.3 Å apart. There, at one mean-value k-point, away from Γ, VASP relaxed 14 defect structures with PBEsol, and then, with r²SCAN, the best at each charge that the defect held. A relaxation stops, often at its first step in the second functional, once it is predicted to gain under 4 meV more in the first or 8 meV in the second, and that gain is counted. One that runs out of steps may have up to 50 meV left. The size correction (after Kumagai and Oba) uses a static permittivity of 9.7 to 11.2 by axis.", "VASP then ran HSE06 on one of the defect's structures and on the perfect cell, with the atoms held. Those are the states that were stable in r²SCAN or might become so, and the hybrid hasn't tested any other charge. The valence-band top is the perfect cell's highest level, moved by r²SCAN's step from its k-point to the true top, and the gap of 2.8 eV is HSE06's by our DFT code.", "An electron that might trap itself beside it wasn't sought. Only the nearest neighbours are listed, so longer bonds may be left out.", "The remaining notes are on the crystal's structure and ground state.", "The gap in r²SCAN is typically 20 to 30% too narrow, by our tests."], "caution": "Some of these results are doubtful; see the notes after them.", "values": {"host_band_gap_eV": 2.78, "stable_charges": [0], "transition_levels": []}, "structure": {"cell": {"a": 5.714, "b": 6.646, "c": 5.359}, "sites": [["In", "4a", 0.0908, 0.1235, 0], ["Al", "4a", 0.0761, 0.6256, 0.0028], ["N", "4a", 0.0596, 0.6032, 0.3545], ["N", "4a", 0.1042, 0.147, 0.4061]], "relaxed_in": "r²SCAN", "starting_structure": "a calculated one from the Materials Project"}, "ground_state": {"method": "r²SCAN", "program": "our DFT code", "energy_above_hull_meV_per_atom": 14, "magnetic_order": "none"}, "notes_on_the_results": {"notes": ["The defect is neutral at every Fermi level, with no level found in the gap. No positive state was found to be stable in the gap. No negative state was found to be stable in the gap.", "Counting from the valence-band top, the study from r²SCAN's energies, in the same gap, has no level in the gap.", "At a charge of 0, it has 4 N at 1.93 to 1.97 Å, where In had 4 N at 2.15 to 2.18 Å.", "HSE06 often makes so wide a gap too narrow, by a few tenths of an eV or, in the widest, by over 2 eV, so levels may lie further from one edge or both than is given, and one just inside the true gap may be missed."]}, "run_times": {"this_property": ["Our DFT code, r²SCAN single point (16 atoms, 48 k-points): 12 s on 4 vCPUs (Intel Xeon 6975P-C).", "Our DFT code, HSE06 single point with band energies (16 atoms, 54 k-points, bands at 2 k-points): 54 s on 16 vCPUs (AMD EPYC).", "Our DFT code, r²SCAN single point with band energies (16 atoms, 108 k-points, bands at 4 k-points): 10 s on 4 vCPUs (AMD EPYC 9R45).", "Our DFT code, r²SCAN DFPT Γ-point phonons, permittivity and Born charges with their ground state (16 atoms, 72 k-points, further k-points of its own for the field's response): 5 s on one H100 GPU.", "pydefect, finite-size charge corrections, 15 runs: 2 to 3 s each on 4 vCPUs (AMD EPYC), summing to 31 s.", "Its runs, timed or not, include those on the perfect crystal, and the semilocal search for the defect's structures."]}}